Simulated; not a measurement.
{"formula": "Ca2TiSn2O8", "space_group": "C2/m", "property": "orbital make-up of the electronic states", "method": {"name": "r²SCAN, with Löwdin's projections of the states", "program": "our DFT code", "known_error": "In our tests on 61 crystals, our DFT code and VASP agreed within 0.05 eV on a centre and 1 point on a share nine times in ten, but another choice of orbitals often changes a share by 10 to 60% of itself, and typically moves a centre by 0.1 eV, or by 0.3 for an early metal's d and 0.7 for a metal's p."}, "notes": ["Our DFT code projects the states on free atoms' orbitals, made orthogonal by Löwdin's method, and our own script averages over energy, so counts and shares are approximate.", "A shell's centre is the mean energy of the middle 80% of its filled states, over all its element's atoms, and its marks are the means around their 10% and 90% points. Its count includes its share of the bonds, so a formally empty shell has one too.", "What a shell has below the lowest energy that is counted, as in the 2s bands of N, O and F, is left out, so its count can be short.", "Energies are from the valence-band top, and states are counted down to −12 eV, or −17 for Sn 5s. A shell may have gaps between its marks, so its centre is a mean and needn't be a level. Weight in a distant band can pull a mark far out, and the centre too.", "The shares of the highest filled and the lowest empty state are means over any states that are degenerate with them. Those within 0.3 eV can differ, since a flatter band nearby can outweigh that state.", "The rest of the states lies in shells that aren't named, such as most elements' outer s, or in no orbital, as between the atoms. Most metals' empty p shells aren't projected on, so their neighbours' counts and shares take in part of that weight.", "The empty d shell of Ca is projected on for the shares, and not for the counts.", "The d shell of Ca is wide enough to take in part of the neighbours' states, so its weight in the filled states can be too high.", "These states are calculated without spin–orbit coupling, which would split Sn 5p.", "The remaining notes are on the crystal's structure and ground state.", "In a wide-gap oxide of Ti, V, Nb, Ta, Mo or W, the gap in r²SCAN is typically 0 to 15% below the measured edge of absorption, by our tests."], "structure": {"cell": {"a": 11.23, "b": 6.349, "c": 5.152, "beta": 109.79}, "sites": [["Ca", "4i", 0.2783, 0, 0.8528], ["Ti", "2a", 0, 0, 0], ["Sn", "4h", 0, 0.2609, 0.5], ["O", "4i", 0.1, 0, 0.4041], ["O", "4i", 0.3892, 0, 0.5514], ["O", "8j", 0.1064, 0.2138, 0.9076]], "relaxed_in": "r²SCAN", "starting_structure": "a calculated one from the Open Quantum Materials Database"}, "values": {"filled_shells": {"Ti 3d": {"electrons_per_atom": 1.9, "centre_eV": -2.87, "lower_mark_eV": -4.5, "upper_mark_eV": -1.4}, "Sn 5s": {"electrons_per_atom": 0.7, "centre_eV": -5.79, "lower_mark_eV": -7.7, "upper_mark_eV": -4.8}, "Sn 5p": {"electrons_per_atom": 0.9, "centre_eV": -3.33, "lower_mark_eV": -4.1, "upper_mark_eV": -1.8}, "O 2p": {"electrons_per_atom": 5.1, "centre_eV": -1.74, "lower_mark_eV": -4.1, "upper_mark_eV": -0.3}}, "shares_within_0.3_eV_of_the_valence_band_top_percent": {"O 2p": 96, "Ca 3d": 2, "the rest": 2}, "shares_within_0.3_eV_of_the_conduction_band_bottom_percent": {"Ti 3d": 73, "Sn 5s": 14, "O 2p": 6, "Ca 3d": 1, "Sn 5p": 1, "the rest": 6}, "shares_of_the_highest_filled_state_percent": {"O 2p": 98, "Ca 3d": 1, "the rest": 2}, "shares_of_the_lowest_empty_state_percent": {"Ti 3d": 49, "Sn 5s": 23, "O 2p": 5, "Ca 3d": 1, "Sn 5p": 1, "the rest": 21}}, "ground_state": {"method": "r²SCAN", "program": "our DFT code", "energy_above_hull_meV_per_atom": 63, "magnetic_order": "none"}, "run_times": {"this_property": ["Our DFT code, r²SCAN single point with density of states, 2 runs (13 atoms, 5×5×5 k-mesh, 1,452-point k-mesh for the density of states): 37 to 40 s each on 16 vCPUs (AMD EPYC).", "Of these, the runs added for the analysis of the shells (methods run: r²SCAN) used 11 vCPU-minutes.", "Of these, the runs added for the analysis of the band edges (methods run: r²SCAN) used 9.9 vCPU-minutes.", "A calculation may also rest on runs that weren't added for it."]}}